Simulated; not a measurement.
{"formula": "BaMg2Bi2", "space_group": "P-3m1", "property": "electronic permittivity and Born charges", "method": {"name": "HSE06 perturbation theory, with the ions held, on the structure from r²SCAN+rVV10", "program": "dft", "known_error": "In our tests of HSE06 on 19 crystals without moments, the electronic permittivity was typically 2% from the measured one, and at worst 35% too low."}, "notes": ["The indices and the reflectance, at normal incidence, hold well below the gap and above the vibrations, and the polarisability is by Clausius and Mossotti's relation. A single permittivity is a mean over directions, and the single index and the reflectance follow from the mean electronic permittivity. The principal indices are listed lowest first, and the birefringence is their spread.", "Tensors have x along a and y in the plane of a and b, and a Born tensor is that of the atom at its site's listed position, with a row for each direction of the field.", "The structure's stability wasn't tested in HSE06.", "The remaining notes are on the crystal's structure and ground state.", "The ground state's two gaps alone don't show whether spin–orbit coupling has inverted the bands.", "Without spin–orbit coupling, the gap in r²SCAN+rVV10 of a compound of Pb, Bi or Po can be far wider than the real one, as it is in PbTe and Bi₂Te₃.", "With spin–orbit coupling a gap in r²SCAN+rVV10 is usually too narrow, unless the bands are inverted, so it needn't be nearer the real one than the gap without."], "caution": "Some of these results are doubtful; see the notes after them.", "values": {"electronic_permittivity": 10.6, "refractive_index": 3.26, "principal_refractive_indices": [3.249, 3.266, 3.266], "birefringence": 0.017, "reflectance_below_the_gap": 0.281, "electronic_polarisability_Å3_per_formula_unit": 30.8, "electronic_permittivity_tensor": [[10.7, 0, 0], [0, 10.7, 0], [0, 0, 10.6]], "born_charges_e": [{"site": "Ba", "mean": 2.67, "tensor": [[2.31, 0, 0], [0, 2.31, 0], [0, 0, 3.38]]}, {"site": "Mg", "mean": 1.76, "tensor": [[1.86, 0, 0], [0, 1.86, 0], [0, 0, 1.56]]}, {"site": "Bi", "mean": -3.1, "tensor": [[-3.02, 0, 0], [0, -3.02, 0], [0, 0, -3.25]]}]}, "structure": {"cell": {"a": 4.864, "c": 8.247}, "sites": [["Ba", "1a", 0, 0, 0], ["Mg", "2d", "1/3", "2/3", 0.3779], ["Bi", "2d", "1/3", "2/3", 0.7355]], "relaxed_in": "r²SCAN+rVV10", "starting_structure": "a measured one from the Crystallography Open Database"}, "ground_state": {"method": "r²SCAN+rVV10", "program": "dft", "energy_above_hull_meV_per_atom": 0, "magnetic_order": "none"}, "notes_on_the_results": {"notes": ["Where the gap without exact exchange is narrow or closed, as it is here, HSE06's electronic permittivity can be far off.", "Spin–orbit coupling more than halves the gap in r²SCAN+rVV10, so these values, which leave it out, may be far off."]}, "run_times": {"this_property": ["HSE06 single point (5 atoms, 75 k-points): 16 s on 16 vCPUs (AMD EPYC).", "HSE06 DFPT permittivity and Born charges with their ground state (5 atoms, 75 k-points, 1,568-point k-mesh for the field's response in a reduced basis, 18-point k-mesh for the exact exchange in that response): 8.3 min on 32 vCPUs (AMD EPYC).", "Together these used 4.5 vCPU-hours."]}}